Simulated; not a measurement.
{"formula": "La2ScRh4Sb3", "space_group": "P-4m2", "property": "electric field gradients and quadrupole couplings", "method": {"name": "r²SCAN", "program": "dft", "known_error": "In our tests on 74 crystals, none a known magnet or with a U, 83 quadrupole couplings lay typically 10% from the measured ones, but small ones can be far off, and in four salts with nearly degenerate d orbitals Fe's Mössbauer splittings were mostly 1.6 to 3 times too large."}, "notes": ["The gradients are for atoms at rest. Vzz is the tensor's principal value of largest size. A coupling is the size of eQVzz/h, for the isotope's tabulated quadrupole moment Q (Stone, IAEA, INDC(NDS)-0833, 2021). A site's number counts its element's sites in the structure's order.", "Spin–orbit coupling is left out, which can move the gradients at and beside Sb. In our tests it moved some heavy elements' by next to nothing, and Bi's in Bi₂Se₃ by over half.", "The gradients are those of the magnetic state, whose order, uneven filling of the orbitals or slight distortion can give a site a gradient or an asymmetry that the structure's symmetry forbids. Where it makes a site's atoms differ, the largest is given. An NQR line leaves out the hyperfine field of that order, which would split it.", "The remaining notes are on the crystal's structure and ground state.", "The magnetic orders were compared without spin–orbit coupling, which is strong on Rh, and can change which is lowest."], "caution": "Some of these results are doubtful; see the notes after them.", "values": {"sites": {"La": {"Vzz_1e21_V_per_m2": 5.45, "asymmetry": 0.03, "isotope": "139La", "quadrupole_coupling_size_MHz": 27.2, "highest_NQR_line_MHz": 5.82}, "Sc": {"Vzz_1e21_V_per_m2": 3.41, "asymmetry": 0.0, "isotope": "45Sc", "quadrupole_coupling_size_MHz": 18.1, "highest_NQR_line_MHz": 3.89}, "Rh1": {"Vzz_1e21_V_per_m2": -3.19, "asymmetry": 0.0}, "Rh2": {"Vzz_1e21_V_per_m2": -2.38, "asymmetry": 0.0}, "Rh3": {"Vzz_1e21_V_per_m2": 15.2, "asymmetry": 0.52}, "Sb1": {"Vzz_1e21_V_per_m2": 5.67, "asymmetry": 0.0, "Vzz_axis": "along c", "isotope": "121Sb", "quadrupole_coupling_size_MHz": 74.4, "highest_NQR_line_MHz": 22.3}, "Sb2": {"Vzz_1e21_V_per_m2": -3.51, "asymmetry": 0.1, "Vzz_axis": "along c (towards a neighbouring Rh)", "isotope": "121Sb", "quadrupole_coupling_size_MHz": 46.1, "highest_NQR_line_MHz": 13.8}}}, "structure": {"cell": {"a": 4.43, "c": 11.002}, "sites": [["La", "2g", 0, 0.5, 0.2606], ["Sc", "1a", 0, 0, 0], ["Rh", "1c", 0.5, 0.5, 0.5], ["Rh", "1d", 0, 0, 0.5], ["Rh", "2g", 0, 0.5, 0.865], ["Sb", "1b", 0.5, 0.5, 0], ["Sb", "2g", 0, 0.5, 0.63]], "relaxed_in": "r²SCAN", "starting_structure": "a calculated one from the Alexandria database"}, "ground_state": {"method": "r²SCAN", "program": "dft", "energy_above_hull_meV_per_atom": 44, "magnetic_order": "antiferromagnetic", "kind_of_order_is_decided_in_this_method": false}, "notes_on_the_results": {"notes": ["By Löwdin's projections, Sb1's p orbital along the axis of Vzz holds 1.19 electrons, and the two across it 1.26 each on average; Sb2's p orbital along the axis of Vzz holds 1.16 electrons, and the two across it 1.15 each on average. These counts move charge from anions to cations, so they compare only between sites with like neighbours, and to about 0.03 electron. In our tests an imbalance of under 0.2 electron followed the gradient poorly.", "At La, Sc, Rh1, Rh2 and Rh3, a coarser mesh of k-points may change the gradient by up to a quarter, or by 0.04 × 10²¹ V/m² where it is small.", "The remaining notes are on the crystal's structure and ground state.", "The magnetic order is undecided, since the lowest states are too close to rank with confidence. DFT often gives a metal weak moments that the real one lacks, so this one's may not be real."]}, "run_times": {"this_property": ["r²SCAN single point with electric field gradients, 2 runs (20 atoms, spin-polarised): 1.8 min (256 k-points) and 2.5 min (392 k-points) on 16 vCPUs (AMD EPYC).", "r²SCAN single point (20 atoms, 256 k-points, spin-polarised): 1.8 min on 16 vCPUs (AMD EPYC).", "Together these used 97 vCPU-minutes."]}}